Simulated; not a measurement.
{"formula": "TlInSnBr6", "space_group": "P312", "property": "spin–orbit splittings at the band edges", "method": {"name": "r²SCAN with spin–orbit coupling", "program": "dft", "known_error": "In our tests on 11 semiconductors with no atom heavier than tellurium, r²SCAN's split-off energies were typically 5% under the measured ones (in Carrier and Wei, arXiv:cond-mat/0403409), while its gaps are usually too narrow, and its spin splittings have had only one test against measurement (Sakano et al., arXiv:1205.3005)."}, "notes": ["The bands, and so the gap, were made self-consistent with spin–orbit coupling, with no atom moved.", "Coordinates of k are in the reciprocal axes of the conventional cell.", "The remaining notes are on the crystal's structure and ground state.", "Without spin–orbit coupling, the gap in r²SCAN+rVV10 of a halide of Tl or Pb is typically about 10% too narrow.", "With spin–orbit coupling a gap in r²SCAN+rVV10 is usually too narrow, so it needn't be nearer the real one than the gap without."], "values": {"r²SCAN_gap_without_the_coupling_eV": 2.03, "r²SCAN_gap_with_the_coupling_eV": 1.9, "valence_top_at": "near k = (0, 0, 0.08)", "conduction_bottom_at": "near k = (0.33, 0.33, 0.27)", "valence_spin_splitting_meV": 33, "valence_spin_splitting_coefficient_α_eV_Å": 0.22, "conduction_spin_splitting_meV": 150}, "structure": {"cell": {"a": 7.356, "c": 6.828}, "sites": [["Tl", "1a", 0, 0, 0], ["In", "1d", "1/3", "2/3", 0.5], ["Sn", "1f", "2/3", "1/3", 0.5], ["Br", "6l", 0.029, 0.381, 0.2663]], "relaxed_in": "r²SCAN+rVV10", "starting_structure": "a calculated one from the Alexandria database"}, "ground_state": {"method": "r²SCAN+rVV10", "program": "dft", "energy_above_hull_meV_per_atom": 53, "magnetic_order": "none"}, "notes_on_the_results": {"notes": ["Without the coupling, neither edge is a threefold level that lies clear of the other bands, so no split-off energy is given.", "Spins at the valence edge: the band's two branches lie 33 meV apart. The edge lies 0.077 Å⁻¹ from Γ, where time reversal makes them meet, and 12 meV higher than the band there. Near Γ they part by 2αk, with a linear coefficient α of 0.22 eV Å in every direction. The spins point towards the point or away from it, in a radial pattern, one way where k lies along [0 0 1] and the other way where it lies across that. Their component along any one axis makes up at most 37% of their squared length, with each direction of k weighted by its splitting squared. Rashba's pattern makes up 0% of the spins' squared length, with the same weights.", "Spins at the conduction edge: the band's two branches lie 149 meV apart, with their spins along [0 0 1]. The edge is a valley away from the k-points at which time reversal makes them meet, so it has no linear coefficient. Of such points the band comes nearest to the edge at L, 388 meV higher, near which its branches part by 2αk, with α of 0.45 eV Å roughly along [0 3 −2], 0.18 along [2 1 0], and next to nothing at right angles to both."]}, "run_times": {"this_property": ["r²SCAN single point, 2 runs (9 atoms): 6 s (36 k-points) and 15 s (150 k-points) on 4 vCPUs.", "r²SCAN single point with band energies, 3 runs (9 atoms, 36 k-points): from 6 s (bands at 7 k-points) to 11 s (bands at 11 k-points) on 4 vCPUs, summing to 28 s.", "r²SCAN+SOC single point with band energies (9 atoms, 36 k-points, with a search for the band edges over many further k-points): 30 s on 16 vCPUs (Intel Xeon).", "Together these used 11 vCPU-minutes."]}}